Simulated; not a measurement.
{"material": "amorphous Sb₃₅Se₆₅", "family": "infrared chalcogenide glasses", "design": {"base": "Sb", "second": "Se", "second_percent": 65, "third": null, "third_percent": 0, "fourth": null, "fourth_percent": 0}, "nominal_atomic_percent": {"Sb": 35.0, "Se": 65.0}, "method": "One cell of this glass. A learned potential (a NEP) made a melt of about 99 atoms at 1400 K. The DFT code then cooled it on r²SCAN+rVV10's own forces, from 1200 to 300 K at 14 K/ps under 0.3 GPa, at Γ, with large-core PAW datasets, a cutoff of 300 eV, a smearing of 0.15 eV, steps of 10 fs and a loose convergence of the electrons. It then relaxed the atoms and the volume at 0 K, with its usual datasets. One cell's values scatter about the glass's. The load was chosen to bring six trial glasses near their measured densities when a learned potential cooled them. So fast a quench leaves more disorder than a real glass has, and the composition may really crystallise or unmix. The DFT code calculated the cells in r²SCAN+rVV10 at Γ, without spin. A cell counts as relaxed if no force is over 0.15 eV/Å. A learned potential proposes how the ions follow a strain or a field, and directions in which it slides are pinned. That can leave one cell's modulus a fifth too high. The moduli are Voigt's averages, an upper bound. Neighbours are counted within 0.4 Å of the sum of their covalent radii but not across four-membered rings, and their means are over the atoms. The mean bond length averages each kind of bond's median. The formation energy is from the elements' crystals, in the same build and at the same cutoff but on their own k-meshes, with no correction. The electrons' responses are plain r²SCAN's. ε∞ and the Born charges are by perturbation theory, on a shifted 2×2×2 mesh. The spectrum is the DFT code's, of independent electrons on a 2×2×2 mesh, with the empty bands raised by HSE06's shift. Tauc's line is fitted where α is 100,000 to 400,000 per cm. The index is at 1550 nm, from that spectrum alone. The index leaves out the defects' absorption, below the Tauc gap or under 0.25 eV in r²SCAN. From that cut up to the foot of the range of Tauc's fit, or to 0.2 eV above the cut if that is higher, ε₂ is capped by a curve of Tauc's form, (1 − cut/E)², which is scaled to meet the spectrum there, so that ε₂ falls to zero with no step. That shape is a choice. The cut, and the share of ε₂ that the cap keeps, are the whole glass's. A nearly gapless cell's index can be a fifth from the others'.", "check_against_measurements": "None of these values has been checked against measurements.", "atoms_in_the_cell": {"Sb": 34, "Se": 64}, "density_g_per_cm3": 4.925, "youngs_modulus_gpa": null, "mean_coordination": 2.429, "mean_bond_length_angstrom": 2.595, "formation_energy_ev_per_atom": -0.155, "static_dielectric_constant": 19.776, "refractive_index": 2.989, "tauc_gap_ev": 1.626, "bulk_modulus_gpa": null, "shear_modulus_gpa": null, "electronic_dielectric_constant": 8.939, "hse06_gap_between_levels_at_gamma_ev": 1.743, "failures": [], "structure_relaxed_by_dft": {"cubic_cell_side_angstrom": 14.581, "positions_angstrom": {"Sb": [[13.108, 13.114, 7.884], [11.817, 13.504, 4.131], [0.896, 2.836, 6.717], [8.751, 9.88, 9.606], [13.226, 5.624, 9.345], [8.708, 1.011, 4.984], [4.911, 13.487, 11.448], [10.497, 9.719, 2.871], [10.318, 6.371, 11.909], [2.392, 5.705, 9.0], [8.098, 13.863, 8.836], [12.036, 4.179, 3.277], [14.43, 9.857, 9.952], [13.061, 0.02, 0.082], [7.597, 11.056, 5.908], [0.437, 1.668, 2.799], [3.383, 4.622, 14.25], [2.374, 12.831, 8.262], [5.077, 13.81, 4.839], [12.165, 7.933, 5.83], [0.739, 2.325, 10.577], [5.092, 8.234, 10.395], [12.988, 10.464, 0.396], [9.668, 2.159, 12.697], [8.664, 5.02, 0.927], [11.32, 13.526, 11.53], [8.874, 6.404, 6.579], [2.89, 13.368, 0.239], [5.65, 4.367, 9.585], [0.484, 6.832, 0.134], [8.999, 3.291, 8.67], [6.224, 4.067, 5.493], [3.139, 5.434, 3.817], [6.463, 14.563, 0.455]], "Se": [[11.131, 9.569, 13.279], [3.888, 3.138, 4.768], [5.435, 12.345, 14.113], [4.17, 0.786, 1.399], [4.024, 11.221, 10.372], [13.646, 2.499, 8.575], [0.427, 9.3, 13.871], [9.094, 10.494, 14.025], [7.843, 12.092, 10.685], [6.639, 2.351, 7.394], [4.725, 5.917, 7.709], [1.853, 4.366, 1.814], [3.609, 9.586, 12.061], [13.259, 2.928, 1.353], [9.64, 14.21, 13.406], [10.117, 4.062, 6.488], [8.019, 5.625, 9.366], [2.937, 9.327, 7.376], [11.292, 10.333, 5.255], [14.026, 13.747, 2.766], [10.342, 6.89, 4.317], [7.879, 9.688, 2.855], [9.455, 12.333, 7.2], [5.56, 4.264, 1.056], [1.512, 13.972, 5.993], [3.99, 0.049, 9.083], [13.751, 12.382, 13.424], [0.286, 4.828, 11.262], [12.761, 1.046, 12.132], [5.384, 6.037, 2.6], [11.998, 5.256, 13.592], [10.744, 7.524, 8.01], [3.072, 7.172, 14.494], [0.102, 12.068, 6.055], [2.605, 14.136, 12.388], [10.618, 1.045, 3.229], [13.201, 7.814, 10.959], [7.963, 8.812, 0.654], [12.312, 10.782, 8.768], [13.385, 2.517, 5.044], [11.144, 6.081, 1.038], [0.926, 5.431, 6.801], [7.443, 2.73, 3.578], [7.447, 8.569, 11.434], [0.74, 8.501, 7.871], [7.28, 1.851, 11.479], [7.451, 13.549, 3.799], [11.236, 4.331, 10.486], [4.639, 5.898, 11.508], [2.544, 10.852, 3.826], [3.061, 8.929, 5.09], [5.628, 12.37, 6.957], [9.147, 2.5, 0.633], [7.131, 9.153, 7.697], [2.855, 3.116, 9.083], [0.944, 0.953, 0.154], [8.187, 5.354, 13.012], [14.263, 7.704, 2.502], [4.611, 11.766, 3.243], [14.063, 5.797, 3.865], [5.687, 1.775, 13.227], [10.375, 0.424, 9.551], [0.298, 13.555, 9.721], [10.57, 12.282, 2.204]]}}, "notes_on_the_results": {"why_null": "Values of youngs_modulus_gpa, bulk_modulus_gpa and shear_modulus_gpa that aren't known to be sound are left out."}, "run_times": ["melt and quench on a learned NEP in LAMMPS, and an anneal on PET-MAD-S 1.6, of which only 4 hot melts are used here, 6 runs (97 to 102 atoms): 895 to 1,248 s each on 4 vCPUs (AMD EPYC).", "r²SCAN+rVV10 dynamics in the DFT code, for one of a quench's four stages, 16 runs (97 to 102 atoms): 2,012 to 8,867 s each on 16 vCPUs (AMD EPYC, Intel Xeon).", "r²SCAN+rVV10 relaxation, 4 runs (97 to 102 atoms): 119 to 340 s each on 8 vCPUs (Intel Xeon).", "r²SCAN+rVV10 elastic constants in the DFT code, with the ions' moves proposed by the learned potential PET-MAD-S 1.6, 4 runs (97 to 102 atoms): 197 to 415 s each on 16 vCPUs (AMD EPYC, Intel Xeon).", "r²SCAN optical spectrum and HSE06 levels in the DFT code, 4 runs (97 to 102 atoms): 212 to 313 s each on 16 vCPUs (AMD EPYC, Intel Xeon).", "r²SCAN response to a field in the DFT code, 4 runs (97 to 102 atoms): 443 to 1,231 s each on 16 vCPUs (AMD EPYC, Intel Xeon).", "r²SCAN+rVV10 force constants in the DFT code, along moves proposed by the learned potential PET-MAD-S 1.6, 4 runs (97 to 102 atoms): 129 to 328 s each on 16 vCPUs (AMD EPYC, Intel Xeon)."]}